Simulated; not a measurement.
{"formula": "BaAl(BO3)F2", "space_group": "P-62c", "property": "point defect", "of": {"defect": "K on Ba's site"}, "method": {"name": "HSE06 supercell at one k-point, with the atoms held where r²SCAN left them after a search in PBEsol, and corrected for its size", "program": "VASP 6.6.1, with our DFT code for the band gap and the permittivities, and pydefect 0.10.1 for the correction", "known_error": "Only two deep acceptors' levels were checked, which were 0.06 and 0.13 eV deeper than measured; it binds localised holes less deeply than our study in r²SCAN, by up to 2 eV in the widest gaps."}, "notes": ["Charges from +1 to −1 were calculated, in a supercell of 64 atoms whose images lie 9.8 Å apart. There, at one mean-value k-point, away from Γ, VASP relaxed eight defect structures with PBEsol, and then, with r²SCAN, the best at each charge that the defect held. A relaxation stops, often at its first step in the second functional, once it is predicted to gain under 4 meV more in the first or 8 meV in the second, and that gain is counted. One that runs out of steps may have up to 50 meV left. The size correction (after Kumagai and Oba) uses a static permittivity of 8.7 to 9.3 by axis.", "Only the nearest neighbours are listed, so longer bonds may be left out.", "The remaining notes are on the crystal's structure and ground state.", "The gap in r²SCAN is typically 20 to 30% too narrow, by our tests."], "caution": "Some of these results are doubtful; see the notes after them.", "values": {"host_band_gap_eV": 8.3, "stable_charges": [0, -1], "further_charges_may_be_stable": true, "transition_levels": [{"charges": "0/-1", "above_valence_band_eV": 0.72, "below_conduction_band_eV": 7.58}]}, "structure": {"cell": {"a": 4.887, "c": 9.372}, "sites": [["Ba", "2a", 0, 0, 0], ["Al", "2c", "1/3", "2/3", 0.25], ["B", "2d", "2/3", "1/3", 0.25], ["O", "6h", 0.3829, 0.0555, 0.25], ["F", "4f", "1/3", "2/3", 0.0538]], "relaxed_in": "r²SCAN", "starting_structure": "a calculated one from the Materials Project"}, "ground_state": {"method": "r²SCAN", "program": "our DFT code", "energy_above_hull_meV_per_atom": 0, "magnetic_order": "none"}, "notes_on_the_results": {"notes": ["VASP then ran HSE06 on two of the defect's structures and on the perfect cell, with the atoms held. Those are the states that were stable in r²SCAN or might become so, and the hybrid hasn't tested any other charge. The valence-band top is the perfect cell's highest level, moved by r²SCAN's step from its k-point to the true top, and the gap of 8.3 eV is HSE06's by our DFT code.", "As the Fermi level rises through the gap, the defect's charge goes from 0 to −1. (0/−1) lies 0.72 eV above the valence-band top and 7.58 eV below the conduction-band bottom. No positive state was found to be stable in the gap (but no starting structure put a second hole into the first one's distortion).", "Counting from the valence-band top, the study from r²SCAN's energies, in the same gap, has (0/−1) at 1.74 eV. That study's energy at a charge of 0 isn't plain r²SCAN's, whose self-interaction tends to spread a carrier. The trapped hole's energy is taken from its orbital, as calculated in the same structure without that carrier.", "At a charge of −1, it has 6 F at 2.93 Å and 6 O at 2.97 Å, where Ba had 6 F at 2.87 Å and 6 O at 2.93 Å. At a charge of 0, with one unpaired electron and 68% of the atoms' spin on one O, it has 6 F at 2.84 to 2.99 Å and 6 O at 2.86 to 3.28 Å, where Ba had 6 F at 2.87 Å and 6 O at 2.93 Å.", "With self-interaction taken out, the study in r²SCAN traps a hole 1.74 eV from the valence-band top, at a charge of 0. Methods can differ by half an eV or more on such a carrier, even on one structure.", "HSE06 often makes so wide a gap too narrow, by a few tenths of an eV or, in the widest, by over 2 eV, so levels may lie further from one edge or both than is given, and one just inside the true gap may be missed."]}, "run_times": {"this_property": ["Our DFT code, r²SCAN single point (16 atoms, 75 k-points): 14 s on 4 vCPUs (Intel Xeon).", "Our DFT code, HSE06 single point with band energies (16 atoms, 32 k-points, bands at 2 k-points): 30 s on 16 vCPUs (Intel Xeon).", "Our DFT code, r²SCAN single point with band energies (16 atoms, 108 k-points, bands at 4 k-points): 19 s on 4 vCPUs (Intel Xeon).", "Our DFT code, r²SCAN DFPT Γ-point phonons, permittivity and Born charges with their ground state (16 atoms, 75 k-points, further k-points of its own for the field's response): 27 s on 16 vCPUs (AMD EPYC).", "pydefect, finite-size charge corrections, 15 runs: 1 to 4 s each on 4 vCPUs (AMD EPYC), summing to 30 s.", "Its runs, timed or not, include those on the perfect crystal, and the semilocal search for the defect's structures."]}}